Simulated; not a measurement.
{"layers_of": "C6H6", "formula": "C6H6", "series": "Only the coverage changes.", "abbreviations": {"C6H6": "benzene, C6H6"}, "face": "C49-TiSi₂(021)", "about": "Part of a network of reactions for the thermal atomic layer deposition of TiSi2 on itself. The slab was cut from the crystal at rev-vdW-DF2's lattice (a = 3.537, b = 13.585, c = 3.572 Å), and is 8.6 Å thick, with its lowest 56% of atoms held and Si outermost. In rev-vdW-DF2 it had the lowest surface energy, by only 0.1%, of 34 endings of 9 low-index faces that aren't polar, each in its smallest cell, at chemical potentials midway between those of the film's equilibria with its two neighbouring solids. In rev-vdW-DF2's tests of this slab with Cl, CO and an adatom, a finer k-mesh than the energies' moved an energy of adsorption by up to 0.010 eV (0.7%), a wider cell (where the site was the same) by 0.01 eV (0.8%), and more held layers by 0.04 eV (3.3%), where the percentages are of those energies' mean size. By rev-vdW-DF2's static energies this ending would take up more Si even at the film's Si-poor limit, so a lone fragment here binds to a face that would probably be partly covered. The solid TiSi2 of a cycle's reactions is the usual form, against which this one's static energy is -0.015 eV an atom in rev-vdW-DF2. The film is taken to be this form of the crystal, though it may grow in another, or be amorphous.", "method": "Plane-wave PAW DFT in our DFT code. rev-vdW-DF2 made the structures and vibrations, from starts that learned potentials proposed, and r²SCAN+rVV10, optB88-vdW and RPBE are single points on those structures. optB88-vdW is close kin to rev-vdW-DF2, so their agreement shows little. RPBE has no dispersion, so it binds large fragments too weakly, to the slab and to each other. A star marks what is adsorbed. Energies are electronic, with no zero-point energy unless they say so. PET-MAD ran with D3 dispersion. The slab is Ti42Si84, with its lowest 70 atoms held, in a cell of 1.90 nm² by 27.5 Å, with a dipole correction. Its k-mesh is 2×2 shifted for structures and 2×2 shifted for energies, which are extrapolated from a Gaussian smearing of 0.2 eV. Each energy had a search for lower electronic states. rev-vdW-DF2's also tested for a magnet, and the other methods have spin only where it found one. Each layer is the lowest that was found with every copy whole and touching the slab, and with no atom of the slab over about 1.8 Å from its site. It has to repeat with the cell, so an order that doesn't fit is missed. Copies may not come within bonding distance, of about 1.25 single bonds, except by metal, Si or B atoms, or as bare P. Nothing here tests a layer against breaking up, or against a compound of the film. The cell holds only a few copies, and some counts can't pack evenly in it. So where the binding jumps, and by how much, depends on the cell as well as on the ligand. ", "known_errors": ["Against 9 binding energies of H, O and small molecules on Ru, Rh and Ir, derived from measurements, the mean absolute error was 0.33 eV (29% of the mean size) in rev-vdW-DF2, 0.49 (43%) in r²SCAN+rVV10, 0.33 (29%) in optB88-vdW and 0.29 (25%) in RPBE. In rev-vdW-DF2, all of them were too strong. RPBE's error is mostly that of NH₃ and two alkanes, which it binds too weakly or not at all. In rev-vdW-DF2, 7 differences between them of over 0.2 eV (0.61 on average) were 25% off, and 100% had the right sign. So rev-vdW-DF2 missed our pass mark (0.2 eV and 25%, with differences under 50% off and 85% right in sign). Trends between faces are barely tested. No measured case had a halogen, a precursor or a large ligand, or was on Mo or a compound.", "Against the 7 densest layers seen in vacuum on Ru and Rh, the mean absolute error was 0.10 of a layer (17% of the mean size) in rev-vdW-DF2, 0.14 (23%) in r²SCAN+rVV10, 0.10 (17%) in optB88-vdW and 0.08 (14%) in RPBE. Ours end where one more molecule binds by under 30 kT, partly at assumed temperatures, and Cl's and Br's were 56% and 31% too dense in rev-vdW-DF2, though slow sticking may limit the measured ones. Against 2 measured falls of binding with coverage on Ru, the mean absolute error was 0.18 eV (41% of the mean size) in rev-vdW-DF2, 0.15 (34%) in r²SCAN+rVV10, 0.18 (40%) in optB88-vdW and 0.07 (16%) in RPBE. So rev-vdW-DF2 met our pass mark (20% in the layers, and 0.2 eV and 50% in the falls). No measured case was of a large ligand, or on Mo or a compound.", "For 42 random fragments and faces, a search twice as long from another seed differed by 0.010 eV a copy on average over 216 counts (4% of their mean change with coverage), and 0.24 at worst, where no atom of the slab had moved by over 0.8 Å. Where one had, it was 0.037 eV a copy on average over 69 counts (11% of their mean change with coverage), and 0.23 at worst.", "In 54 random cases with no spin in the narrower cells, VASP's r²SCAN+rVV10 gave the changes in a copy's mean energy with coverage within 0.011 eV of this program's on average (2.4% of their mean size), and 0.05 eV at worst."], "search": "At each count the learned potential PET-MAD began 64 to 96 relaxations, of ordered and random arrangements and of changes to the lowest. Another learned potential also ranked the lowest, with short anneals. DFT relaxed up to 5 of each count, and a lower one may exist.", "reaction": "C6H6(g) → C6H6*", "how_to_read": "A further copy's energy is the mean for those added since the row before. Structures have z from the clean slab's highest atom, and leave out H. Distances between copies leave out H.", "clean_face_in_rev-vdW-DF2": {"sides_Å": [[14.57, 0.0], [-6.48, 13.05]], "repeats_of_its_smallest_cell": 7, "work_function_eV": 4.95, "highest_atoms_Å": "Si -0.21 9.73 -2.32; Si -3.21 11.60 -2.32; Si 0.26 0.41 -2.32; Si 11.82 2.28 -2.32; Si 2.80 7.87 -2.32; Si 8.81 4.14 -2.32; Si 5.80 6.01 -2.32; Si 1.49 12.48 -1.83; Si 4.97 1.30 -1.83; Si 1.96 3.16 -1.82; Si -1.05 5.03 -1.83; Si 4.50 10.62 -1.83; Si 10.51 6.89 -1.82; Si 7.51 8.75 -1.83; Ti 9.35 1.66 -1.30; Ti 6.34 3.52 -1.30; Ti 3.34 5.38 -1.30; Ti 0.33 7.25 -1.30; Ti 5.88 12.84 -1.30; Ti -2.67 9.11 -1.30; Ti 8.88 10.98 -1.30; Ti 2.03 9.99 -1.03; Ti -0.97 11.86 -1.03; Ti 2.50 0.67 -1.03; Ti -0.51 2.54 -1.03; Ti 5.04 8.13 -1.03; Ti 11.05 4.40 -1.03; Ti 8.05 6.26 -1.03; Si 3.37 12.16 -0.28; Si 6.84 0.97 -0.28; Si 3.84 2.84 -0.28; Si 0.83 4.70 -0.28; Si 6.38 10.29 -0.28; Si -2.17 6.56 -0.28; Si 9.39 8.43 -0.28; Si 11.68 2.06 0.00; Si 8.68 3.92 0.00; Si 5.67 5.79 0.00; Si 2.66 7.65 0.00; Si 0.12 0.20 0.00; Si -0.34 9.51 0.00; Si -3.35 11.38 0.00"}, "layers": [{"copies": 1, "per_nm²": 0.5, "each_further_copy_eV": {"rev-vdW-DF2": -0.49, "r²SCAN+rVV10": -0.51, "optB88-vdW": -0.59, "RPBE": 0.18, "range": "0.77 eV, 174% of their mean size (0.10 eV without RPBE)", "signs": "differ, but only by RPBE's"}, "in_rev-vdW-DF2": {"copies_by_their_bonds": {"no bond to the slab": 1}, "mean_bader_charge_e": 0.03, "work_function_eV": 4.73, "largest_move_of_a_slab_atom_Å": 0.01, "structure_Å": "C 4.18 4.74 3.04; C 5.16 5.73 3.16; C 4.78 7.08 3.25; C 3.43 7.42 3.21; C 2.45 6.43 3.08; C 2.83 5.08 2.99"}}, {"copies": 2, "per_nm²": 1.1, "each_further_copy_eV": {"rev-vdW-DF2": -0.48, "r²SCAN+rVV10": -0.49, "optB88-vdW": -0.59, "RPBE": 0.19, "range": "0.78 eV, 178% of their mean size (0.11 eV without RPBE)", "signs": "differ, but only by RPBE's"}, "mean_of_all_copies_eV": {"rev-vdW-DF2": -0.49, "r²SCAN+rVV10": -0.5, "optB88-vdW": -0.59, "RPBE": 0.18}, "in_rev-vdW-DF2": {"copies_by_their_bonds": {"no bond to the slab": 2}, "to_the_nearest_other_copy_Å": "4.74", "mean_bader_charge_e": 0.02, "work_function_eV": 4.59, "largest_move_of_a_slab_atom_Å": 0.01, "structure_Å": "C 5.73 3.66 3.05; C 6.95 2.99 3.05; C 8.14 3.72 3.16; C 8.11 5.12 3.27; C 6.88 5.78 3.27; C 5.69 5.05 3.16; C -4.71 10.09 3.05; C -3.89 11.22 3.20; C -4.46 12.49 3.30; C -5.85 12.63 3.24; C -6.67 11.51 3.09; C -6.10 10.24 2.99"}}, {"copies": 3, "per_nm²": 1.6, "each_further_copy_eV": {"rev-vdW-DF2": -0.51, "r²SCAN+rVV10": -0.52, "optB88-vdW": -0.64, "RPBE": 0.23, "range": "0.87 eV, 183% of their mean size (0.13 eV without RPBE)", "signs": "differ, but only by RPBE's"}, "mean_of_all_copies_eV": {"rev-vdW-DF2": -0.5, "r²SCAN+rVV10": -0.51, "optB88-vdW": -0.61, "RPBE": 0.2}, "in_rev-vdW-DF2": {"copies_by_their_bonds": {"no bond to the slab": 3}, "to_the_nearest_other_copy_Å": "4.24 to 4.31", "mean_bader_charge_e": 0.0, "work_function_eV": 4.54, "largest_move_of_a_slab_atom_Å": 0.02, "structure_Å": "C -1.65 8.84 3.08; C -0.78 9.91 3.30; C -1.29 11.21 3.43; C -2.66 11.43 3.33; C -3.53 10.35 3.11; C -3.02 9.06 2.99; C 13.18 -1.12 3.09; C 14.10 -0.07 3.23; C 13.64 1.25 3.31; C 12.27 1.51 3.27; C 11.36 0.46 3.12; C 11.81 -0.85 3.03; C 5.30 3.62 3.12; C 5.83 2.33 3.01; C 7.21 2.14 3.06; C 8.06 3.24 3.20; C 7.53 4.53 3.30; C 6.15 4.72 3.26"}}, {"copies": 4, "per_nm²": 2.1, "each_further_copy_eV": {"rev-vdW-DF2": -0.46, "r²SCAN+rVV10": -0.47, "optB88-vdW": -0.6, "RPBE": 0.23, "range": "0.83 eV, 189% of their mean size (0.14 eV without RPBE)", "signs": "differ, but only by RPBE's"}, "mean_of_all_copies_eV": {"rev-vdW-DF2": -0.49, "r²SCAN+rVV10": -0.5, "optB88-vdW": -0.6, "RPBE": 0.2}, "in_rev-vdW-DF2": {"copies_by_their_bonds": {"no bond to the slab": 4}, "to_the_nearest_other_copy_Å": "3.71 to 4.17", "mean_bader_charge_e": -0.01, "work_function_eV": 4.49, "largest_move_of_a_slab_atom_Å": 0.02, "structure_Å": "C 6.19 3.13 2.93; C 7.58 3.14 3.09; C 8.25 4.34 3.34; C 7.53 5.54 3.42; C 6.15 5.53 3.26; C 5.48 4.33 3.02; C -2.42 8.24 3.25; C -1.90 9.53 3.38; C -2.75 10.64 3.33; C -4.12 10.45 3.15; C -4.65 9.16 3.02; C -3.79 8.06 3.07; C 1.28 7.47 2.98; C 1.56 6.23 3.55; C 2.57 6.11 4.51; C 3.29 7.24 4.90; C 3.01 8.49 4.33; C 2.01 8.60 3.37; C 5.13 11.83 3.01; C 4.33 12.98 3.07; C 4.92 14.23 3.23; C 6.31 14.35 3.33; C 7.11 13.20 3.28; C 6.52 11.94 3.12"}}, {"copies": 5, "per_nm²": 2.6, "each_further_copy_eV": {"rev-vdW-DF2": -0.09, "r²SCAN+rVV10": -0.22, "optB88-vdW": -0.12, "RPBE": 1.21, "range": "1.43 eV, 349% of their mean size (0.13 eV without RPBE)", "signs": "differ, but only by RPBE's"}, "mean_of_all_copies_eV": {"rev-vdW-DF2": -0.41, "r²SCAN+rVV10": -0.44, "optB88-vdW": -0.51, "RPBE": 0.41}, "in_rev-vdW-DF2": {"copies_by_their_bonds": {"no bond to the slab": 4, "C to 1 Si (×2)": 1}, "bonds_to_the_slab_Å": {"C–Si": "1.99 to 2.00"}, "to_the_nearest_other_copy_Å": "3.51 to 3.89", "mean_bader_charge_e": -0.23, "work_function_eV": 4.37, "largest_move_of_a_slab_atom_Å": 0.24, "structure_Å": "C -5.68 2.15 3.30; C -5.46 0.80 3.05; C -4.18 0.26 3.20; C -3.12 1.08 3.59; C -3.34 2.43 3.86; C -4.62 2.97 3.71; C 5.16 3.93 3.15; C 4.26 4.87 3.67; C 3.04 4.45 4.20; C 2.71 3.09 4.20; C 3.60 2.16 3.67; C 4.82 2.58 3.14; C -4.02 11.11 3.27; C -4.02 9.71 3.24; C -5.23 9.01 3.17; C -6.43 9.71 3.11; C -6.43 11.11 3.13; C -5.23 11.81 3.22; C -2.00 4.80 1.63; C -0.86 4.07 1.63; C 0.48 4.73 1.56; C 0.43 6.11 2.12; C -0.71 6.84 2.13; C -1.98 6.28 1.57; C 1.44 10.23 3.02; C 0.18 10.62 3.48; C -0.38 10.00 4.60; C 0.32 8.97 5.25; C 1.57 8.58 4.78; C 2.13 9.21 3.67"}}, {"copies": 6, "per_nm²": 3.2, "mean_of_all_copies_eV": {"rev-vdW-DF2": -0.24, "r²SCAN+rVV10": -0.28, "optB88-vdW": -0.29, "RPBE": 0.76}, "in_rev-vdW-DF2": {"copies_by_their_bonds": {"no bond to the slab": 4, "C to 1 Si (×2); C to 1 Si and 1 Ti; C to 1 Ti": 1, "C to 1 Si; C to 1 Si and 1 Ti; C to 1 Si and 2 Ti; C to 1 Ti": 1}, "bonds_to_the_slab_Å": {"C–Si": "1.93 to 2.18", "C–Ti": "2.21 to 2.66"}, "to_the_nearest_other_copy_Å": "3.45 to 3.69", "mean_bader_charge_e": -0.61, "work_function_eV": 4.1, "largest_move_of_a_slab_atom_Å": 0.93, "structure_Å": "C 6.87 6.91 0.76; C 8.19 7.55 1.12; C 8.99 6.85 2.15; C 8.75 5.57 2.51; C 7.70 4.75 1.86; C 6.48 5.63 1.52; C -4.01 2.37 3.77; C -3.88 1.16 3.08; C -2.64 0.51 3.05; C -1.54 1.08 3.70; C -1.67 2.30 4.37; C -2.91 2.94 4.41; C 5.29 1.78 3.03; C 6.45 1.26 3.62; C 7.02 1.91 4.71; C 6.45 3.08 5.21; C 5.30 3.60 4.62; C 4.72 2.95 3.53; C -2.94 10.18 4.30; C -2.96 11.45 3.71; C -4.14 11.96 3.18; C -5.31 11.20 3.23; C -5.31 9.94 3.83; C -4.12 9.43 4.37; C -2.79 4.73 1.08; C -1.89 3.55 0.97; C -0.35 3.81 1.03; C -0.04 4.92 2.00; C -0.89 5.96 2.19; C -2.16 6.06 1.44; C 2.33 9.39 3.22; C 2.49 8.01 3.33; C 3.77 7.46 3.49; C 4.89 8.30 3.54; C 4.72 9.68 3.42; C 3.45 10.23 3.27"}}], "denser_layers": "With 7 copies PET-MAD's relaxations left no such layer: a copy rose out of contact with the slab (26 starts); two copies came within bonding distance (3 starts); one of the slab's atoms left its site (3 starts). DFT didn't try that count. Beyond 5 in the cell further copies are unbound against C6H6(g) in every method, so those rows are forced packings. A real layer may saturate well before that, or take up more by rebuilding the face further.", "lower_structures": ["In rev-vdW-DF2, with 5 in the cell, a start in which a copy rose out of contact with the slab ended 0.39 eV a cell lower, so that layer is at best metastable.", "In rev-vdW-DF2, with 6 in the cell, a start in which a copy rose out of contact with the slab ended 0.64 eV a cell lower, so that layer is at best metastable."], "whether_the_methods_agree_on_further_copies": {"margin_eV": 0.05, "on_each_member's_sign": {"agree": 0, "disagree": 5}, "on_each_pair's_order": {"agree": 4, "disagree": 1, "too_close_to_tell": 5}}, "doubts": ["Some of these results are doubtful; see the notes after them."], "notes_on_the_results": {"doubts": ["With 6 in the cell, atoms of the slab move by up to 0.9 Å, which the listed structures don't show. So those energies include a lifting of atoms or a rebuilding of the face, which wasn't searched for itself. They can lie several eV a cell above the lowest, so no further copy's energy is listed between such a row and the next."]}, "run_times": ["a search for a fragment's layers with the learned potential PET-MAD (210 atoms): 5,201 s on 16 vCPUs (AMD EPYC).", "anneals by molecular dynamics, and relaxations with a learned potential, and not DFT, 6 runs (138 to 198 atoms): 107 to 191 s each on one shared H100.", "relaxations with a learned potential, and not DFT, 6 runs (138 to 198 atoms): 2 to 5 s each on one shared H100.", "rev-vdW-DF2 relaxation of a slab in our DFT code, 27 runs (126 to 198 atoms): 64 to 1,944 s each on 16 vCPUs (AMD EPYC, Intel Xeon).", "rev-vdW-DF2 single point on a slab in our DFT code, with a search for lower electronic states, 8 runs (126 to 198 atoms): 142 to 375 s each on 16 vCPUs (AMD EPYC, Intel Xeon).", "r²SCAN+rVV10 single point on a slab in our DFT code, with a search for lower electronic states, 7 runs (126 to 198 atoms): 139 to 318 s each on 16 vCPUs (AMD EPYC, Intel Xeon).", "optB88-vdW single point on a slab in our DFT code, with a search for lower electronic states, 7 runs (126 to 198 atoms): 49 to 140 s each on 16 vCPUs (AMD EPYC, Intel Xeon).", "RPBE single point on a slab in our DFT code, with a search for lower electronic states, 7 runs (126 to 198 atoms): 38 to 74 s each on 16 vCPUs (AMD EPYC, Intel Xeon)."]}